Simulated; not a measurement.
{"formula": "CeGa2", "space_group": "P6/mmm", "property": "Bader charges", "method": {"name": "r²SCAN, with Bader's analysis of the density", "program": "our DFT code", "known_error": "In our tests on over 100 crystals, our DFT code's and VASP's mean charges of an element differed by 0.01 e in the median, and by about 0.3 e at most, in perchlorates, where our DFT code's match a calculation with all the electrons."}, "notes": ["A Bader charge is not an oxidation state: in a salt it's usually smaller, and in an alloy it also counts how the atoms share the space.", "Our own script averages the atoms' charges, and gives any maximum of the density on a bond between two like atoms of a non-metal or metalloid to those atoms.", "Electrons between the atoms, as in an electride, count as an atom's unless the density has a maximum there.", "The remaining notes are on the crystal's structure and ground state.", "A real form can lie above another if it is made at high pressure or temperature. DFT can also misrank two forms, as r²SCAN puts rutile above anatase, and hcp Co above bcc.", "r²SCAN leaves the 4f electron of trivalent Ce at the Fermi level, which can make an insulator a metal. A partly filled 4f shell has several states in r²SCAN, and a calculation can end in one that is up to 0.1 eV per atom above the lowest.", "r²SCAN can give a metal moments that are too large, or that the real one lacks, and can choose the wrong order."], "structure": {"cell": {"a": 4.254, "c": 4.334}, "sites": [["Ce", "1a", 0, 0, 0], ["Ga", "2d", "1/3", "2/3", 0.5]], "relaxed_in": "r²SCAN", "starting_structure": "a calculated one from the Materials Project"}, "values": {"mean_charges_e": {"Ce": 1.43, "Ga": -0.72}, "mean_basin_volumes_Å3": {"Ce": 22.9, "Ga": 22.5}}, "ground_state": {"method": "r²SCAN", "program": "our DFT code", "energy_above_hull_meV_per_atom": 11, "magnetic_order": "ferromagnetic"}, "notes_on_the_results": {"notes": ["The remaining notes are on the crystal's structure and ground state.", "The crystal lies 11 meV per atom above another structure of this formula, one built by analogy with a form of ThGa₂, in space group I4_1/amd."]}, "run_times": {"this_property": ["Our DFT code, r²SCAN single point with Bader charges (3 atoms, 3,840 k-points, spin-polarised): 2.1 min on 4 vCPUs (Intel Xeon)."]}}